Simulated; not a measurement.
{"subject": "3C-SiC with Bi on 3.12% of the Si sites (1.5×10²¹ cm⁻³)", "series": ["Dopants on 3.12% of the Si sites of 3C-SiC (1.5×10²¹ cm⁻³)", "Bi on Si in 3C-SiC"], "host": {"name": "3C-SiC", "space_group": "F-43m", "conventional_vectors_ang": {"a": [4.357, 0.0, 0.0], "b": [0.0, 0.0, 4.357], "c": [0.0, -4.357, 0.0]}, "about": "Its lattice was relaxed beforehand in our DFT code, with r²SCAN.", "conduction_edge_at": "X", "valence_edge_at": "Γ"}, "cell": {"about": "One neutral dopant in a periodic cell with the undoped lattice, so the dopants form an ordered array, all of them substitutional, with no pairs, clusters or compensating defects. It doesn't show whether so much can be dissolved, or how much of it would be active in a real sample. In particular, one neutral dopant can't form a negative DX centre by taking another's electron.", "formula": "Si31C32Bi", "nearest_dopants_apart_ang": 8.7, "vectors_ang": [[8.713, 0.0, 0.0], [0.0, 8.713, 0.0], [0.0, 0.0, 8.713]]}, "structure": {"method": "r²SCAN in VASP 6.6.1 (our patched build), on a k-mesh of 3×3×3, through Γ, with our own optimiser. PBEsol first relaxed 6 starts with no symmetry in a cell of 64 atoms: the dopant on its site, with its neighbours moved out or in, with a bond broken in either of two ways, and shaken. r²SCAN then relaxed the lowest few there, each with the symmetry that it nearly had, and the best once more with no symmetry and a bond stretched. A form with less symmetry is taken only if it's lower by about 0.03 eV. In r²SCAN, a dopant whose valence differs from the replaced atom's began with a moment, and unless one is given lost it, or was lower without it. A hybrid's own relaxation, which wasn't run, might trap a carrier that this leaves free.", "site": "Si site, beside 4 C", "point_group": "-43m", "keeps_the_site's_symmetry": true, "dopant's_move_ang": 0.0, "bonds_ang": ["C 2.135", "C 2.135", "C 2.135", "C 2.135"], "the_replaced_atom's_bonds_ang": ["C 1.887", "C 1.887", "C 1.887", "C 1.887"], "atoms_near_the_dopant_ang": ["Bi 0.000 0.000 0.000", "C 1.232 -1.232 -1.232", "C 1.232 1.232 1.232", "C -1.232 -1.232 1.232", "C -1.232 1.232 -1.232", "Si -0.001 2.227 2.227", "Si 0.001 2.227 -2.227", "Si 0.001 -2.227 2.227", "Si -0.001 -2.227 -2.227", "Si 2.227 -0.001 2.227", "Si 2.227 0.001 -2.227", "Si 2.227 2.227 -0.001", "Si 2.227 -2.227 0.001", "Si -2.227 0.001 2.227", "Si -2.227 -0.001 -2.227", "Si -2.227 2.227 0.001", "Si -2.227 -2.227 -0.001", "C 1.089 -1.089 3.267", "C 1.089 1.089 -3.267", "C 1.089 3.267 -1.089", "C 1.089 -3.267 1.089", "C 3.267 -1.089 1.089", "C 3.267 1.089 -1.089", "C -3.267 -1.089 -1.089", "C -3.267 1.089 1.089", "C -1.089 -1.089 -3.267", "C -1.089 1.089 3.267", "C -1.089 3.267 1.089", "C -1.089 -3.267 -1.089"]}, "lattice_strain": {"method": "r²SCAN in VASP 6.6.1 (our patched build): the doped cell's stress, less the undoped cell's and corrected for the plane waves' cutoff and the forces left on its atoms, over the host's stiffness. This is the strain that would free the cell, to first order, averaged over the dopant's orientations. It includes the free carriers' own effect. The bands below are at the undoped lattice, and the gap's further change is the undoped host's under this strain, in r²SCAN.", "known_error": "Against measured lattices, for 17 dopants in Si, Ge, diamond, GaAs, GaSb and two oxides, the median error in the strain over the dopants' density was 0.25 Å³, or 9%, with every sign right, which passed our check. In those oxides, Nb's in SrTiO₃ was 1% too large, and Sn's in In₂O₃ 37% too small. It has no layered host.", "mean_linear_strain_percent": 0.622, "linear_strain_over_the_dopants'_density_ang3": 4.12, "gap's_further_change_eV": 0.012}, "bands": {"method": "Each method is a self-consistent run in VASP 6.6.1 (our patched build) on the structure above, with a Gaussian smearing of 0.08 eV and no spin–orbit coupling. Our own script unfolds its orbitals by projecting them on the host's Bloch states. A doped cell's band edge is where most of the weight of the host's edge state has gone, so the dopant's own states may lie in the gap beyond it. Where the dopant splits degenerate states, an edge or valley is the mean of those that fold onto one k-point of the cell. Changes are from the same cell with no dopant, and an edge's own shift is against the mean potential at the cores of the host's atoms beyond the dopant's neighbours. A share on an atom is that of the weight within all the atoms' spheres. Carriers count as free where over half of their orbital (or 35%, if that gives a whole number of them) lies on the host's few states nearest the edge, or nearly all on its nearest dozen, and the edge itself holds some. Two filled orbitals that share one such state evenly count as one. The plane waves reach 430 eV, with the PAW files Bi_d_GW, C_GW and Si_GW. The undoped host's Fermi surface for that many carriers comes from fine k-meshes of its primitive cell, in the same method, at 0 K, and gives the rigid bands' values. The unfolded band's shift and slope at 2 pairs of k-points then give the values with the dopant, and those with the same carriers in a uniform background in its place. Those points lie away from the array's Bragg planes, on HSE06's surface for the nearest of 0.5, 1, 2 or 3 carriers in the cell. An ordered array also slows an orbital just by mixing in the host's states that it folds nearby, as a random alloy wouldn't. So the slope is divided by that which the same mixture of up to 14 of the nearest would have in the rigid bands. The Fermi level and the edges keep the array's repulsion between those states, except among nearly level ones, whose mean is taken. The optical mass is ne²/ε₀ωp², with ωp unscreened, so a measured plasma edge lies lower by about √ε∞. It has no enhancement by phonons. None of these functionals has the carriers' dynamical screening, which narrows a real doped crystal's gap, and only the hybrid has part of their exchange. Levels are from the doped cell's valence edge, and their ranges are over the k-points that were run. The dopant's own are the states with over a quarter of their weight on it, within the energies that were looked at.", "known_error": "The masses missed our check against measured plasma energies: for 10 pairs of host and dopant, HSE06's median error was 32%, and the meta-GGAs' 19 to 34%. In HSE06, Mo in In₂O₃ got no mass, and counts as a miss. P in Ge was within 1%, Sn in In₂O₃ about 10% too light, C in GaAs 45% too heavy, and Nb in SrTiO₃ 65% too light. Two labs' masses for Al in ZnO themselves differ by a factor of 1.8. The rise of the absorption edge, or of the Fermi level over the valence edge, missed our check: for 10 donors in oxides and GaN, HSE06's was always above the measured one, by a median of 0.24 eV, or 82%, and the meta-GGAs' by 0.23 to 0.29 eV. It had the right order in 39 of the 41 pairs of one lab's samples that differ by over 0.05 eV. The gap's narrowing by carriers missed our check: for Si in β-Ga₂O₃ and Zn in GaAs, HSE06 gave only about 12% of that inferred from measurements, and the meta-GGAs about 5%. In our tests on F in ZnO and Al in Si, a cutoff of 620 eV with finer grids moved the meta-GGAs' change of gap, Fermi level and mass by at most 1%. For Al in 54 atoms of Si, a finer k-mesh moved HSE06's by 3%, 1% and under 1%. The array's shape matters. For 147 dopants in two shapes of cell, scaled to one concentration, r²SCAN's change of gap differed by a median of 0.012 eV (28% of it), and for one in ten by over 0.04 eV, or more than its own size. Between two shapes of cell, for 120 donors and acceptors in r²SCAN, the dopant's effect on the Fermi level differed by a median of 0.006 eV (2% of its depth), and for one in ten by over 0.04 eV (9%). Its effect on the mass differed by under 4% of the mass for nine in ten.", "HSE06, a screened hybrid": {"k_mesh": "2×2×2, shifted off Γ", "spin": "It was run without spin.", "outcome": "Each dopant gives 1 free electron to the host's conduction band, or 1.5×10²¹ cm⁻³.", "undoped_gap_eV": 2.223, "gap_change_eV": -0.023, "conduction_edge": {"shift_eV": -0.079, "weight_kept_percent": 97, "on_the_dopant_percent": 5.2}, "valence_edge": {"shift_eV": -0.056, "weight_kept_percent": 96, "on_the_dopant_percent": 1.9}, "free_electrons": {"with_the_dopant": {"fermi_level_above_the_conduction_edge_eV": 0.644, "fermi_level_above_the_valence_edge_eV": 2.844, "optical_mass_in_electron_masses": 0.364, "unscreened_plasma_energy_eV": 2.39}, "undoped_in_a_uniform_background": {"gap_change_eV": -0.052, "fermi_level_above_the_conduction_edge_eV": 0.668, "optical_mass_in_electron_masses": 0.357, "unscreened_plasma_energy_eV": 2.42}, "undoped_with_rigid_bands": {"fermi_level_above_the_conduction_edge_eV": 0.658, "optical_mass_in_electron_masses": 0.362, "unscreened_plasma_energy_eV": 2.4, "states_at_the_fermi_level_per_eV_cm3": 3.9e+21}}, "band_at_the_fermi_surface": {"slope_over_the_undoped_band's": 0.99, "at_each_pair_of_k_points": [0.99, 0.99], "with_only_the_seven_nearest_put_down_to_the_array": 0.99, "with_the_array's_own_slowing": 0.98, "weight_kept_percent": 97, "on_the_dopant_percent": 4.8, "mostly_in_its_shell": "d", "on_the_replaced_atom_when_undoped_percent": 2.2}, "dopant's_own_levels": [{"shell": "s", "lies": "in the conduction band", "mean_eV": 4.2, "range_eV": [4.2, 4.2], "filled_percent": 0, "on_the_dopant_percent": 33}], "energies_looked_at_eV": [-1.2, 5.7]}, "r²SCAN, a meta-GGA": {"k_mesh": "6×6×6, shifted off Γ", "spin": "It was run without spin.", "outcome": "Each dopant gives 1 free electron to the host's conduction band, or 1.5×10²¹ cm⁻³.", "undoped_gap_eV": 1.72, "gap_change_eV": 0.022, "conduction_edge": {"shift_eV": -0.038, "weight_kept_percent": 97, "on_the_dopant_percent": 5.2}, "valence_edge": {"shift_eV": -0.059, "weight_kept_percent": 96, "on_the_dopant_percent": 1.7}, "free_electrons": {"with_the_dopant": {"fermi_level_above_the_conduction_edge_eV": 0.619, "fermi_level_above_the_valence_edge_eV": 2.361, "optical_mass_in_electron_masses": 0.378, "unscreened_plasma_energy_eV": 2.35}, "undoped_in_a_uniform_background": {"gap_change_eV": -0.013, "fermi_level_above_the_conduction_edge_eV": 0.644, "optical_mass_in_electron_masses": 0.37, "unscreened_plasma_energy_eV": 2.37}, "undoped_with_rigid_bands": {"fermi_level_above_the_conduction_edge_eV": 0.643, "optical_mass_in_electron_masses": 0.371, "unscreened_plasma_energy_eV": 2.37, "states_at_the_fermi_level_per_eV_cm3": 4e+21}, "rigid_bands'_change_with_spin_orbit_coupling": {"fermi_level's_depth_eV": 0.0, "optical_mass_percent": 0}}, "band_at_the_fermi_surface": {"slope_over_the_undoped_band's": 0.98, "at_each_pair_of_k_points": [0.98, 0.98], "with_only_the_seven_nearest_put_down_to_the_array": 0.98, "with_the_array's_own_slowing": 0.97, "weight_kept_percent": 97, "on_the_dopant_percent": 4.7, "mostly_in_its_shell": "d", "on_the_replaced_atom_when_undoped_percent": 2.3}}, "TASK, a meta-GGA made for band gaps": {"k_mesh": "6×6×6, shifted off Γ", "spin": "It was run without spin.", "outcome": "Each dopant gives 1 free electron to the host's conduction band, or 1.5×10²¹ cm⁻³.", "undoped_gap_eV": 1.99, "gap_change_eV": -0.004, "conduction_edge": {"shift_eV": -0.062, "weight_kept_percent": 97, "on_the_dopant_percent": 5.3}, "valence_edge": {"shift_eV": -0.058, "weight_kept_percent": 96, "on_the_dopant_percent": 1.7}, "free_electrons": {"with_the_dopant": {"fermi_level_above_the_conduction_edge_eV": 0.664, "fermi_level_above_the_valence_edge_eV": 2.649, "optical_mass_in_electron_masses": 0.353, "unscreened_plasma_energy_eV": 2.43}, "undoped_in_a_uniform_background": {"gap_change_eV": -0.045, "fermi_level_above_the_conduction_edge_eV": 0.691, "optical_mass_in_electron_masses": 0.346, "unscreened_plasma_energy_eV": 2.46}, "undoped_with_rigid_bands": {"fermi_level_above_the_conduction_edge_eV": 0.688, "optical_mass_in_electron_masses": 0.347, "unscreened_plasma_energy_eV": 2.45, "states_at_the_fermi_level_per_eV_cm3": 3.7e+21}}, "band_at_the_fermi_surface": {"slope_over_the_undoped_band's": 0.98, "at_each_pair_of_k_points": [0.98, 0.99], "with_only_the_seven_nearest_put_down_to_the_array": 0.98, "with_the_array's_own_slowing": 0.97, "weight_kept_percent": 97, "on_the_dopant_percent": 4.7, "mostly_in_its_shell": "d", "on_the_replaced_atom_when_undoped_percent": 2.3}}, "LAK, a meta-GGA made for gaps and bonding": {"k_mesh": "6×6×6, shifted off Γ", "spin": "It was run without spin.", "outcome": "Each dopant gives 1 free electron to the host's conduction band, or 1.5×10²¹ cm⁻³.", "undoped_gap_eV": 2.134, "gap_change_eV": -0.029, "conduction_edge": {"shift_eV": -0.079, "weight_kept_percent": 97, "on_the_dopant_percent": 5.2}, "valence_edge": {"shift_eV": -0.051, "weight_kept_percent": 96, "on_the_dopant_percent": 1.9}, "free_electrons": {"with_the_dopant": {"fermi_level_above_the_conduction_edge_eV": 0.608, "fermi_level_above_the_valence_edge_eV": 2.714, "optical_mass_in_electron_masses": 0.384, "unscreened_plasma_energy_eV": 2.33}, "undoped_in_a_uniform_background": {"gap_change_eV": -0.051, "fermi_level_above_the_conduction_edge_eV": 0.631, "optical_mass_in_electron_masses": 0.376, "unscreened_plasma_energy_eV": 2.35}, "undoped_with_rigid_bands": {"fermi_level_above_the_conduction_edge_eV": 0.627, "optical_mass_in_electron_masses": 0.379, "unscreened_plasma_energy_eV": 2.35, "states_at_the_fermi_level_per_eV_cm3": 4e+21}}, "band_at_the_fermi_surface": {"slope_over_the_undoped_band's": 0.99, "at_each_pair_of_k_points": [0.99, 0.99], "with_only_the_seven_nearest_put_down_to_the_array": 0.99, "with_the_array's_own_slowing": 0.98, "weight_kept_percent": 97, "on_the_dopant_percent": 4.7, "mostly_in_its_shell": "d", "on_the_replaced_atom_when_undoped_percent": 2.3}}, "agreement": "The methods agree on the number of free carriers. At the undoped lattice the gap narrows in HSE06 and LAK, and widens in r²SCAN, and changes by no more than 0.01 eV in TASK. Against the rigid bands', the optical mass changes by no more than 8% in HSE06, r²SCAN, TASK and LAK."}, "run_times": ["PBEsol relaxation of a doped cell in VASP, 6 runs (64 atoms): 138 to 316 s each on 8 vCPUs (AMD EPYC).", "r²SCAN relaxation of a doped cell in VASP (64 atoms): 486 s on 16 vCPUs (AMD EPYC).", "r²SCAN relaxation of a doped cell in VASP (64 atoms): 961 s on 32 vCPUs (AMD EPYC).", "r²SCAN bands of the doped cell in VASP (64 atoms): 669 s on 16 vCPUs (AMD EPYC).", "r²SCAN stress of the doped cell in VASP (64 atoms): 861 s on 8 vCPUs (AMD EPYC).", "r²SCAN stress of the undoped cell in VASP (64 atoms): 583 s on 8 vCPUs (AMD EPYC).", "r²SCAN bands of the undoped cell in VASP (64 atoms): 309 s on 32 vCPUs (AMD EPYC).", "r²SCAN bands of the undoped cell with carriers in a uniform background in VASP (64 atoms): 881 s on 16 vCPUs (Intel Xeon).", "TASK bands of the doped cell in VASP (64 atoms): 432 s on 16 vCPUs (AMD EPYC).", "TASK bands of the undoped cell in VASP (64 atoms): 179 s on 32 vCPUs (AMD EPYC).", "TASK bands of the undoped cell with carriers in a uniform background in VASP (64 atoms): 298 s on 16 vCPUs (AMD EPYC).", "LAK bands of the doped cell in VASP (64 atoms): 388 s on 16 vCPUs (Intel Xeon).", "LAK bands of the undoped cell in VASP (64 atoms): 204 s on 32 vCPUs (AMD EPYC).", "LAK bands of the undoped cell with carriers in a uniform background in VASP (64 atoms): 500 s on 16 vCPUs (AMD EPYC).", "HSE06 bands of the doped cell in VASP (64 atoms): 1,143 s on 32 vCPUs (AMD EPYC).", "HSE06 bands of the undoped cell in VASP (64 atoms): 603 s on 32 vCPUs (AMD EPYC).", "HSE06 bands of the undoped cell with carriers in a uniform background in VASP (64 atoms): 617 s on 32 vCPUs (AMD EPYC)."]}